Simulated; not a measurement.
{"formula": "Rb2CaCd2Te4", "space_group": "C2/m", "property": "electric field gradients and quadrupole couplings", "method": {"name": "r²SCAN+rVV10", "program": "dft", "known_error": "In our tests on 74 crystals, 83 quadrupole couplings of various elements lay typically 10% from the measured ones, and within 25% four times in five, though small ones can be far off."}, "notes": ["The gradients are for atoms at rest. Vzz is the tensor's principal value of largest size. A coupling is the size of eQVzz/h, for the isotope's tabulated quadrupole moment Q (Stone, IAEA, INDC(NDS)-0833, 2021). A site's number counts its element's sites in the structure's order.", "Spin–orbit coupling is left out, which can move the gradients at and beside Te. In our tests it moved some heavy elements' by next to nothing, and Bi's in Bi₂Se₃ by over half.", "The remaining notes are on the crystal's structure and ground state.", "The gap in r²SCAN+rVV10 is typically 20 to 30% too narrow, by our tests.", "With spin–orbit coupling a gap in r²SCAN+rVV10 is usually too narrow, so it needn't be nearer the real one than the gap without."], "values": {"sites": {"Rb": {"Vzz_1e21_V_per_m2": -0.68, "asymmetry": 0.44, "Vzz_axis": "at 51° to its shortest bond (to Te)", "isotope": "87Rb", "quadrupole_coupling_size_MHz": 2.19, "highest_NQR_line_MHz": 1.13}, "Ca": {"Vzz_1e21_V_per_m2": 2.86, "asymmetry": 0.08, "isotope": "43Ca", "quadrupole_coupling_size_MHz": 2.83, "highest_NQR_line_MHz": 0.605}, "Cd": {"Vzz_1e21_V_per_m2": -5.84, "asymmetry": 0.33}, "Te1": {"Vzz_1e21_V_per_m2": -13.4, "asymmetry": 0.06}, "Te2": {"Vzz_1e21_V_per_m2": 30.1, "asymmetry": 0.15}}}, "structure": {"cell": {"a": 17.142, "b": 4.57, "c": 8.655, "beta": 109.02}, "sites": [["Rb", "4i", 0.1243, 0, 0.5552], ["Ca", "2a", 0, 0, 0], ["Cd", "4i", 0.3297, 0, 0.0218], ["Te", "4i", 0.2055, 0, 0.1922], ["Te", "4i", 0.4873, 0, 0.2437]], "relaxed_in": "r²SCAN+rVV10", "starting_structure": "a calculated one from the Alexandria database"}, "ground_state": {"method": "r²SCAN+rVV10", "program": "dft", "energy_above_hull_meV_per_atom": 0, "magnetic_order": "none"}, "run_times": {"this_property": ["r²SCAN+rVV10 single point with electric field gradients (9 atoms, 135 k-points): 10 s on 16 vCPUs (Intel Xeon)."]}}